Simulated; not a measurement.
{"reaction": "[Bi(H₂O)₈]³⁺ + C₁₀H₁₂N₂O₈⁴⁻ ⇌ [Bi(C₁₀H₁₂N₂O₈)(H₂O)₂]⁻ + 6 H₂O", "what": "Binding of C₁₀H₁₂N₂O₈⁴⁻, to give Bi(III) with 1 × ethylenediaminetetraacetate, at a net charge of −1", "ligand": {"name": "ethylenediaminetetraacetate", "as_a_neutral_molecule": "C₁₀H₁₆N₂O₈", "SMILES_without_its_movable_protons,_and_with_its_donors_numbered": "[O-:3]C(=[O:7])C[N:1](CC([O-:4])=[O:8])CC[N:2](CC([O-:5])=[O:9])CC([O-:6])=[O:10]"}, "about": "An equilibrium in water at 25 °C and infinite dilution, of the sort that decides what wet etches, cleans and polishes dissolve and keep in solution. A complex here has one central atom, and is given in its lowest form found, with whatever number of bound waters that has. Ions and ligands are crossed to fill series, so many of these species would really precipitate, polymerise or react further, or form too slowly to be seen, and none of that is considered.", "series": ["Binding of C₁₀H₁₂N₂O₈⁴⁻, to give M(III) with 1 × ethylenediaminetetraacetate, at a net charge of −1", "Binding of L, with a charge of −4, to give Bi(III) with 1 × L, at a net charge of −1", "Binding of C₁₀H₁₂N₂O₈⁴⁻, to give Bi(III) with n × ethylenediaminetetraacetate, at a net charge of +3 − 4n"], "method": {"solvent": "There are two models of the water, both inside a continuum. The fuller one gives each solute 12 explicit outer waters, beyond any that are bound to its centre. The other has no outer waters. The continuum has no hydrogen bonds, and hydrates small or highly charged ions too weakly, so without outer waters a reaction that neutralises charge is often too favourable by many powers of ten.", "structures": "The learned potential OrbMol-v2, with a cheap continuum and corrections from DFT, searched the number of bound waters, the donors, the protons' places, the shape and the conformation. The lowest forms were then relaxed in B3LYP-D4 by PySCF, in C-PCM water with SMD's radii, with def2-SVP on H to F, def2-TZVP on heavier atoms (less the main groups' f functions), and diffuse functions on N, chalcogens and halogens. They were ranked by their free energy in ωB97M-V, the main method, less 8 kJ/mol for each bound water, which is our estimate of its gain from outer waters. The lowest was given outer waters, as were any close second and any likely form with one or two more bound waters, which may last only among outer ones. The lowest of those was then taken, by that method and the potential's vibrations, or by DFT's own where those were in doubt. It's used in every method. The model with no outer waters uses the form from which that cluster was begun, which needn't be its own lowest. Except under its clusters, a species is described below as it is with no outer waters.", "outer_waters": "The learned potential searched about 250 arrangements of the outer waters on that form, and B3LYP-D4 relaxed the whole of the likeliest cluster in which the solute keeps its protons and ligands. Its vibrations are from one-sided differences of DFT's forces, less the potential's estimate of their anharmonic error. A solute X has the chemical potential of X(H₂O)₁₂, less that of (H₂O)₁₂ at a twelfth of the liquid's concentration. One minimum so stands for the liquid's many arrangements. Bound waters may come off as it relaxes, which leaves more than 12 outer ones, and those further ones are subtracted at water's own chemical potential. The solute's conformation isn't searched again among the waters, so it may keep an inner hydrogen bond that they would really open. A free ligand, or an ion with only water's ligands, usually has the mean of two or three independent searches. Any CCSD(T) value with outer waters is ωB97M-V's, plus what CCSD(T) changes in the reaction without them, in which each proton is for this counted as H₃O⁺ less H₂O. There is none if a species has another form among the waters.", "free_energies": "All methods share the terms for nuclear motion: a rigid rotor with B3LYP-D4's unscaled harmonic vibrations, from differences of its forces, with Grimme's free-rotor entropy for modes under about 100 cm⁻¹. Small imaginary wavenumbers, which waters' nearly free turns often give, count as real. The terms include the spin's multiplicity and the symmetry number, which for a complex and its clusters is that of its donors on the nearest ideal polyhedron, halved if it's chiral and its ligand isn't. A linear complex has the whole molecule's, if that is larger. Other forms, conformers and orbital degeneracy aren't counted. Solutes are at 1 mol/L, and water is the pure liquid.", "energies": "Final energies are single points by PySCF, in the def2-TZVPD basis with density fitting, in SMD's continuum of water at 25 °C, with SMD18's radii for Br and I and at least 2 Å for each metal. Elements past Kr have def2's scalar-relativistic core potentials, and there is no other relativity, no spin–orbit coupling and no counterpoise correction. The second continuum is C-PCM, with 1.2 times the van der Waals radii (1.32 Å for H, and at least 2.4 Å for metals) and no surface tensions. The values in a vacuum are on the same structures. There most ions with two or more negative charges don't bind their last electrons, which only the basis holds in.", "water": "With outer waters, a water molecule's chemical potential is the step from (H₂O)₁₂ to (H₂O)₁₃, by the means of about 16 searches of each. Without them, it's that of one molecule in the continuum, at 55.34 mol/L.", "properties": "Charges, spins and Wiberg's bond orders are of ωB97M-V's orbitals in SMD, in intrinsic atomic orbitals that are built on the free atoms' Hartree–Fock orbitals. The frontier levels are that calculation's too, where the lowest empty one is often a diffuse state, and the dipole is about the centre of mass.", "tests": "Of 464 species that were searched again with twice the starts, 13 came out over 14 kJ/mol lower with outer waters, which is 2.5 powers of ten in a constant, and 13 as much higher. The largest fall was 25 kJ/mol. Of 925 searches of outer waters on ions that had several, 1 ended over 25 kJ/mol above their middle one, or the lower of two. Such a stray is left out, but wouldn't be noticed in a complex with a ligand, which nearly always has only one. In 189 reactions with no outer waters, ωB97M-V/def2-QZVPPD was 2.9 kJ/mol from the main method on average (4.2% of their free energies' mean size). In 189 reactions with no outer waters, ωB97M-V by Psi4 was 0.9 kJ/mol from the main method on average (1.3% of their free energies' mean size).", "runs": "The runs below include those on rival forms, whose warnings needn't apply to the forms that are used."}, "results": [{"model": "with 12 outer waters", "equation": "[Bi(H₂O)₈]³⁺ + C₁₀H₁₂N₂O₈⁴⁻ ⇌ [Bi(C₁₀H₁₂N₂O₈)(H₂O)₂]⁻ + 6 H₂O", "known_error": "Against 553 binding constants that were measured, or follow from measured constants, ωB97M-V's values with 12 outer waters were 2.5 powers of ten off on average (50% of their mean size), with a mean error of +1.8. The other methods' average misses were: PBE0-D3(BJ) 3.3, r²SCAN-D4 2.9, CCSD(T) 2.5 (on 131). Between like-charged cases that differ only in the ion or the ligand, the 2741 changes were off by 67% of their measured mean size, and 92% of the 1754 of a power of ten or more had the right sign. Within one oxidation state, the 2708 changes were off by 67% of their measured mean size, and 92% of the 1736 of a power of ten or more had the right sign. The check of ωB97M-V, whose marks were 2 powers of ten, 50% and 85%, was missed. For the 80 with a ligand that we class, like this one, as binding by three or more donors, the mean error was +6.2, with a standard deviation of 4.0. For the 6 with this case's charges, the mean error was +11.4, with a standard deviation of 2.8. For the 3 with this ion, the mean error was +3.4. For the 21 with this ligand, the mean error was +11.7, with a standard deviation of 2.4.", "scatter": "Independent searches of one solute's outer waters scatter by about 6 kJ/mol, which here is a standard deviation of about 1.4 in the value.", "log₁₀ K of binding": {"ωB97M-V": 39.2, "PBE0-D3(BJ)": 42.9, "r²SCAN-D4": 40.8}, "agreement": "The 3 methods agree in sign, and span 3.7, or 9% of ωB97M-V's value. They share the structures and the model of the water, whose errors aren't in that spread."}, {"model": "with no outer waters", "equation": "[Bi(H₂O)₈]³⁺ + C₁₀H₁₂N₂O₈⁴⁻ ⇌ [Bi(C₁₀H₁₂N₂O₈)(H₂O)₂]⁻ + 6 H₂O", "known_error": "Against 553 binding constants that were measured, or follow from measured constants, ωB97M-V's values with no outer waters were 9.3 powers of ten off on average (185% of their mean size), with a mean error of +9.3. The other methods' average misses were: PBE0-D3(BJ) 10.0, r²SCAN-D4 10.1, LC-ωPBE-D3(BJ) 10.4, CCSD(T) 9.1 (on 188). Between like-charged cases that differ only in the ion or the ligand, the 2741 changes were off by 121% of their measured mean size, and 93% of the 1754 of a power of ten or more had the right sign. Within one oxidation state, the 2708 changes were off by 120% of their measured mean size, and 93% of the 1736 of a power of ten or more had the right sign. The check of ωB97M-V, whose marks were 2 powers of ten, 50% and 85%, was missed. For the 80 with a ligand that we class, like this one, as binding by three or more donors, the mean error was +16.8, with a standard deviation of 9.9. For the 6 with this case's charges, the mean error was +37.6, with a standard deviation of 11.6. For the 3 with this ion, the mean error was +9.9. For the 21 with this ligand, the mean error was +27.0, with a standard deviation of 9.8.", "log₁₀ K of binding": {"ωB97M-V": 58.0, "PBE0-D3(BJ)": 59.6, "r²SCAN-D4": 57.7, "LC-ωPBE-D3(BJ)": 61.7}, "agreement": "The 4 methods agree in sign, and span 4.0, or 7% of ωB97M-V's value. They share the structures and the model of the water, whose errors aren't in that spread.", "in_another_continuum": {"ωB97M-V in C-PCM": 80.1}}], "free_energy's_parts_kJ_per_mol": {"ωB97M-V energy in a vacuum": -3908.3, "ωB97M-V SMD solvation": 3680.4, "B3LYP-D4 nuclear motion, with spin and symmetry": -103.0, "total with no outer waters": -330.8, "ωB97M-V change to the model with outer waters": 106.9, "total with 12 outer waters": -223.9}, "species": [{"species": "[Bi(H₂O)₈]³⁺", "spin": "singlet", "coordination_number": 8, "shape": "square antiprismatic", "bonds_to_the_centre": [{"donor": "H₂O", "B3LYP-D4_lengths_Å": [2.504, 2.509, 2.511, 2.514, 2.514, 2.516, 2.525, 2.53], "ωB97M-V_bond_orders": [0.24, 0.24, 0.23, 0.23, 0.23, 0.23, 0.23, 0.23]}], "ωB97M-V_charges_e": {"Bi": 1.86, "H₂O, on average": 0.14}, "most_positive_proton": {"on": "O", "ωB97M-V_charge_e": 0.435, "B3LYP-D4_bond_length_Å": 0.972}, "ωB97M-V_levels_eV": {"highest filled": -11.112, "lowest empty": 0.342}, "ωB97M-V_dipole_D": 4.78, "ωB97M-V_SMD_solvation_energy_kJ_per_mol": -1848.2, "B3LYP-D4_zero_point_energy_kJ_per_mol": 506.8, "B3LYP-D4_symmetric_stretch_of_the_bonds_to_the_centre_cm⁻¹": 307, "symmetry_number": 8, "searched": {"relaxations by the learned potential": 264, "constitutions ranked by DFT": 14, "forms that DFT began to relax": 6}, "other_forms": [{"form": "[Bi(H₂O)₉]³⁺", "spin": "singlet", "shape": "tricapped trigonal prismatic", "donors": {"H₂O": 9}, "free_energy_above_it_with_no_outer_waters_kJ_per_mol": {"ωB97M-V": 1.1, "PBE0-D3(BJ)": 6.5, "r²SCAN-D4": 0.2, "LC-ωPBE-D3(BJ)": 7.2}}, {"form": "[Bi(H₂O)₇]³⁺", "spin": "singlet", "shape": "capped trigonal prismatic", "donors": {"H₂O": 7}, "free_energy_above_it_with_no_outer_waters_kJ_per_mol": {"ωB97M-V": 16.7, "PBE0-D3(BJ)": 12.4, "r²SCAN-D4": 18.5, "LC-ωPBE-D3(BJ)": 12.3}}], "forms_compared_with_outer_waters": {"about": "Each is from its own search, and as DFT left it. Their free energies are by ωB97M-V and the learned potential's vibrations, and are unsure by about 10 kJ/mol. ", "forms": [{"form": "[Bi(H₂O)₈]³⁺", "spin": "singlet", "shape": "square antiprismatic", "donors": {"H₂O": 8}, "free_energy_kJ_per_mol": 0}, {"form": "[Bi(H₂O)₈]³⁺", "spin": "singlet", "shape": "dodecahedral", "donors": {"H₂O": 8}, "free_energy_kJ_per_mol": 7}]}, "its_clusters_with_outer_waters": [{"hydrogen_bonds_given_to_the_outer_waters": 15, "hydrogen_bonds_taken_from_them": 6, "ωB97M-V_charge_on_them_e": 0.73, "B3LYP-D4_bonds_to_the_centre_Å": {"H₂O": [2.469, 2.471, 2.498, 2.564, 2.564, 2.583, 2.588, 2.599]}, "ωB97M-V_chemical_potential_less_that_with_no_outer_waters_kJ_per_mol": -25.7}, {"hydrogen_bonds_given_to_the_outer_waters": 16, "hydrogen_bonds_taken_from_them": 6, "ωB97M-V_charge_on_them_e": 0.73, "B3LYP-D4_bonds_to_the_centre_Å": {"H₂O": [2.464, 2.497, 2.508, 2.54, 2.566, 2.571, 2.582, 2.61]}, "ωB97M-V_chemical_potential_less_that_with_no_outer_waters_kJ_per_mol": -30.3}]}, {"species": "C₁₀H₁₂N₂O₈⁴⁻", "spin": "singlet", "ωB97M-V_most_negative_donor's_charge_e": -0.8, "ωB97M-V_levels_eV": {"highest filled": -7.867, "lowest empty": 1.064}, "ωB97M-V_dipole_D": 9.21, "ωB97M-V_SMD_solvation_energy_kJ_per_mol": -2376.1, "B3LYP-D4_zero_point_energy_kJ_per_mol": 605.6, "symmetry_number": 1, "searched": {"relaxations by the learned potential": 352, "constitutions ranked by DFT": 1, "forms that DFT began to relax": 5}, "its_clusters_with_outer_waters": [{"hydrogen_bonds_given_to_the_outer_waters": 0, "hydrogen_bonds_taken_from_them": 13, "ωB97M-V_charge_on_them_e": -1.1, "ωB97M-V_chemical_potential_less_that_with_no_outer_waters_kJ_per_mol": -44.9}, {"hydrogen_bonds_given_to_the_outer_waters": 0, "hydrogen_bonds_taken_from_them": 13, "ωB97M-V_charge_on_them_e": -1.1, "ωB97M-V_chemical_potential_less_that_with_no_outer_waters_kJ_per_mol": -43.7}, {"hydrogen_bonds_given_to_the_outer_waters": 0, "hydrogen_bonds_taken_from_them": 13, "ωB97M-V_charge_on_them_e": -1.13, "ωB97M-V_chemical_potential_less_that_with_no_outer_waters_kJ_per_mol": -47.0}]}, {"species": "[Bi(C₁₀H₁₂N₂O₈)(H₂O)₂]⁻", "spin": "singlet", "coordination_number": 8, "shape": "dodecahedral", "bonds_to_the_centre": [{"donor": "carboxyl O of C₁₀H₁₂N₂O₈", "B3LYP-D4_lengths_Å": [2.377, 2.38, 2.484, 2.485], "ωB97M-V_bond_orders": [0.32, 0.32, 0.25, 0.25]}, {"donor": "amine N of C₁₀H₁₂N₂O₈", "B3LYP-D4_lengths_Å": [2.56, 2.561], "ωB97M-V_bond_orders": [0.29, 0.29]}, {"donor": "H₂O", "B3LYP-D4_lengths_Å": [2.769, 2.77], "ωB97M-V_bond_orders": [0.12, 0.12]}], "ωB97M-V_charges_e": {"Bi": 1.66, "C₁₀H₁₂N₂O₈": -2.8, "H₂O, on average": 0.07}, "most_positive_proton": {"on": "O", "ωB97M-V_charge_e": 0.419, "B3LYP-D4_bond_length_Å": 0.971}, "ωB97M-V_levels_eV": {"highest filled": -9.117, "lowest empty": 0.744}, "ωB97M-V_dipole_D": 4.61, "ωB97M-V_SMD_solvation_energy_kJ_per_mol": -359.1, "B3LYP-D4_zero_point_energy_kJ_per_mol": 743.3, "symmetry_number": 1.0, "searched": {"relaxations by the learned potential": 324, "constitutions ranked by DFT": 32, "forms that DFT began to relax": 9}, "other_forms": [{"form": "[Bi(C₁₀H₁₂N₂O₈)(H₂O)]⁻", "spin": "singlet", "shape": "capped trigonal prismatic", "donors": {"carboxyl O of C₁₀H₁₂N₂O₈": 4, "amine N of C₁₀H₁₂N₂O₈": 2, "H₂O": 1}, "free_energy_above_it_with_no_outer_waters_kJ_per_mol": {"ωB97M-V": -7.2, "PBE0-D3(BJ)": -8.8, "r²SCAN-D4": -6.2, "LC-ωPBE-D3(BJ)": -10.2}}, {"form": "[Bi(C₁₀H₁₂N₂O₈)]⁻", "spin": "singlet", "shape": "octahedral", "donors": {"carboxyl O of C₁₀H₁₂N₂O₈": 4, "amine N of C₁₀H₁₂N₂O₈": 2}, "free_energy_above_it_with_no_outer_waters_kJ_per_mol": {"ωB97M-V": -14.4, "PBE0-D3(BJ)": -17.7, "r²SCAN-D4": -12.7, "LC-ωPBE-D3(BJ)": -20.9}}], "B3LYP-D4_harmonic_wavenumbers_cm⁻¹": "20 32 33 40 49 56 60 70 77 93 99 107 111 119 122 133 144 148 151 162 163 192 208 215 247 265 277 314 315 329 336 349 355 366 372 431 448 452 496 514 552 563 597 607 633 670 715 720 739 744 847 873 930 932 936 938 974 987 990 1001 1013 1044 1082 1124 1127 1134 1192 1245 1270 1278 1282 1324 1335 1339 1348 1351 1357 1388 1394 1397 1402 1406 1420 1432 1436 1443 1451 1470 1476 1571 1578 1607 1610 1623 1631 3046 3053 3057 3057 3059 3060 3117 3117 3123 3123 3133 3147 3753 3756 3833 3835", "B3LYP-D4_atoms_Å": "Bi 0.000 0.000 0.000; O -3.573 -2.118 1.783; C -2.716 -1.561 1.070; O -1.829 -0.751 1.503; C -2.685 -1.916 -0.421; N -2.044 -0.888 -1.260; C -2.952 0.262 -1.451; C -2.272 1.619 -1.638; O -1.099 1.771 -1.144; O -2.908 2.522 -2.204; C -1.595 -1.462 -2.552; C -0.543 -0.614 -3.244; N 0.684 -0.435 -2.429; C 1.461 0.727 -2.899; C 2.427 1.286 -1.849; O 2.159 1.062 -0.621; O 3.392 1.965 -2.250; C 1.525 -1.650 -2.421; C 1.169 -2.695 -1.362; O 0.566 -2.291 -0.305; O 1.530 -3.867 -1.550; H -2.107 -2.847 -0.502; H -3.709 -2.128 -0.769; H -3.572 0.378 -0.549; H -3.635 0.078 -2.295; H -2.457 -1.572 -3.231; H -1.213 -2.472 -2.360; H -0.942 0.380 -3.479; H -0.286 -1.090 -4.205; H 0.764 1.542 -3.140; H 2.018 0.484 -3.818; H 1.526 -2.124 -3.414; H 2.563 -1.361 -2.197; O -0.123 2.147 1.746; O 1.588 -0.651 2.173; H -0.699 2.772 1.278; H -0.640 1.876 2.522; H 2.437 -0.202 2.035; H 1.793 -1.594 2.067", "its_clusters_with_outer_waters": [{"hydrogen_bonds_given_to_the_outer_waters": 4, "hydrogen_bonds_taken_from_them": 10, "ωB97M-V_charge_on_them_e": -0.39, "B3LYP-D4_bonds_to_the_centre_Å": {"carboxyl O of C₁₀H₁₂N₂O₈": [2.397, 2.406, 2.464, 2.47], "amine N of C₁₀H₁₂N₂O₈": [2.585, 2.61], "H₂O": [2.667, 2.732]}, "ωB97M-V_chemical_potential_less_that_with_no_outer_waters_kJ_per_mol": -20.5}], "the_first_cluster's_B3LYP-D4_atoms_Å": "Bi 0.000 0.000 0.000; O -3.341 -2.583 1.457; C -2.629 -1.834 0.761; O -1.976 -0.838 1.223; C -2.466 -2.155 -0.723; N -1.862 -1.055 -1.494; C -2.853 0.007 -1.744; C -2.298 1.424 -1.804; O -1.139 1.644 -1.320; O -3.028 2.318 -2.282; C -1.246 -1.549 -2.749; C -0.183 -0.616 -3.303; N 0.950 -0.404 -2.370; C 1.742 0.777 -2.760; C 2.586 1.320 -1.606; O 2.037 1.311 -0.450; O 3.727 1.762 -1.835; C 1.823 -1.593 -2.286; C 1.370 -2.668 -1.302; O 0.680 -2.290 -0.291; O 1.735 -3.839 -1.502; H -1.806 -3.031 -0.776; H -3.443 -2.453 -1.140; H -3.584 0.025 -0.922; H -3.419 -0.194 -2.668; H -2.024 -1.685 -3.520; H -0.824 -2.542 -2.554; H -0.613 0.365 -3.540; H 0.191 -1.040 -4.251; H 1.052 1.584 -3.049; H 2.387 0.554 -3.624; H 1.960 -2.044 -3.281; H 2.816 -1.285 -1.926; O -0.299 2.033 1.700; O 1.365 -0.444 2.324; H -0.542 2.841 1.195; H -1.069 1.797 2.270; H 1.997 0.313 2.346; H 1.929 -1.256 2.333; O -0.626 4.073 -0.152; H -1.488 4.518 -0.303; H -0.707 3.274 -0.720; O 0.388 -3.918 1.894; H -0.320 -3.610 2.513; H 0.357 -3.319 1.111; O -2.298 0.922 3.276; H -1.661 0.491 3.888; H -2.374 0.248 2.562; O 4.475 -2.007 0.186; H 4.713 -1.059 0.286; H 3.886 -2.222 0.937; O 3.152 1.621 1.962; H 2.763 1.684 1.051; H 3.035 2.494 2.365; O 0.486 -5.902 -0.098; H 0.938 -5.216 -0.641; H 0.318 -5.416 0.735; O 5.278 0.714 0.326; H 4.736 1.054 1.068; H 4.854 1.127 -0.457; O -1.567 -3.060 3.637; H -2.282 -2.817 3.010; H -1.192 -2.207 3.955; O -5.602 1.799 -3.145; H -4.682 1.981 -2.839; H -6.021 2.671 -3.193; O 2.793 -2.773 2.354; H 1.966 -3.321 2.288; H 3.205 -3.007 3.199; O -0.335 -0.679 4.425; H 0.148 -0.664 5.264; H 0.346 -0.558 3.712; O -3.214 4.782 -1.013; H -3.236 5.485 -1.679; H -3.146 3.945 -1.530"}], "run_times": ["a search by a learned potential (OrbMol-v2, with a cheap continuum), with single points by B3LYP-D4 in C-PCM water in PySCF, 2 runs (3 to 28 atoms): 18 to 416 s each on 8 vCPUs (AMD EPYC).", "relaxation of the likeliest forms by B3LYP-D4 in C-PCM water, in PySCF (28 atoms): 1,050 s on 8 vCPUs (AMD EPYC).", "a search by a learned potential (OrbMol-v2, with a cheap continuum), with single points and forces by B3LYP-D4 in C-PCM water in PySCF (28 atoms): 463 s on 8 vCPUs (AMD EPYC).", "relaxation of the likeliest forms by B3LYP-D4 in C-PCM water, in PySCF (3 atoms): 17 s on 4 vCPUs (AMD EPYC).", "vibrations by B3LYP-D4 in C-PCM water, in PySCF (3 atoms): 5 s on 4 vCPUs (AMD EPYC).", "def2-TZVPD single points in PySCF, in four functionals in SMD water, and in ωB97M-V also in C-PCM and a vacuum, 5 runs (3 to 28 atoms): 11 to 861 s each on 4 vCPUs (AMD EPYC, Intel Xeon).", "vibrations by B3LYP-D4 in C-PCM water, in PySCF, 3 runs (22 to 28 atoms): 353 to 807 s each on 16 vCPUs (AMD EPYC, Intel Xeon).", "a search of outer waters by a learned potential (OrbMol-v2, with a cheap continuum), 9 runs (61 to 75 atoms): 884 to 2,936 s each on 32 vCPUs (AMD EPYC, Intel Xeon).", "relaxation with outer waters by B3LYP-D4 in C-PCM water, in PySCF, 4 runs (61 to 64 atoms): 797 to 1,197 s each on 16 vCPUs (AMD EPYC, Intel Xeon).", "def2-TZVPD single points in PySCF, in three functionals in SMD water, 4 runs (61 to 64 atoms): 803 to 1,068 s each on 32 vCPUs (AMD EPYC, Intel Xeon).", "vibrations with outer waters by B3LYP-D4 in C-PCM water, in PySCF, 28 runs (61 to 75 atoms): 1,868 to 4,040 s each on 32 vCPUs (AMD EPYC, Intel Xeon).", "a search by a learned potential (OrbMol-v2, with a cheap continuum), with single points by B3LYP-D4 in C-PCM water in PySCF (32 atoms): 749 s on 16 vCPUs (AMD EPYC).", "relaxation of the likeliest forms by B3LYP-D4 in C-PCM water, in PySCF, 2 runs (32 to 45 atoms): 1,535 to 2,333 s each on 16 vCPUs (AMD EPYC).", "def2-TZVPD single points in PySCF, in four functionals in SMD water, and in ωB97M-V also in C-PCM and a vacuum, 4 runs (32 atoms): 1,135 to 1,642 s each on 8 vCPUs (AMD EPYC).", "vibrations by B3LYP-D4 in C-PCM water, in PySCF, 5 runs (32 to 39 atoms): 958 to 2,474 s each on 32 vCPUs (AMD EPYC, Intel Xeon).", "relaxation with outer waters by B3LYP-D4 in C-PCM water, in PySCF, 5 runs (68 to 75 atoms): 1,056 to 2,146 s each on 32 vCPUs (AMD EPYC, Intel Xeon).", "def2-TZVPD single points in PySCF, in three functionals in SMD water, 5 runs (68 to 75 atoms): 1,332 to 1,849 s each on 60 vCPUs (AMD EPYC, Intel Xeon).", "a search by a learned potential (OrbMol-v2, with a cheap continuum), with single points and forces by B3LYP-D4 in C-PCM water in PySCF (54 atoms): 3,806 s on 16 vCPUs (AMD EPYC).", "def2-TZVPD single points in PySCF, in four functionals in SMD water, and in ωB97M-V also in C-PCM and a vacuum, 4 runs (33 to 39 atoms): 877 to 1,514 s each on 16 vCPUs (AMD EPYC, Intel Xeon)."]}